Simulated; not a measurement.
{"formula": "VZn", "space_group": "P4/mmm", "property": "electric field gradients and quadrupole couplings", "method": {"name": "r²SCAN", "program": "dft", "known_error": "In our tests on 74 crystals, none a known magnet or with a U, 83 quadrupole couplings lay typically 10% from the measured ones, but small ones can be far off, and in four salts with nearly degenerate d orbitals Fe's Mössbauer splittings were mostly 1.6 to 3 times too large."}, "notes": ["The gradients are for atoms at rest. Vzz is the tensor's principal value of largest size. A coupling is the size of eQVzz/h, for the isotope's tabulated quadrupole moment Q (Stone, IAEA, INDC(NDS)-0833, 2021).", "The gradients are those of the magnetic state, whose order, uneven filling of the orbitals or slight distortion can give a site a gradient or an asymmetry that the structure's symmetry forbids. Where it makes a site's atoms differ, the largest is given. An NQR line leaves out the hyperfine field of that order, which would split it.", "The remaining notes are on the crystal's structure and ground state.", "r²SCAN can give a metal moments that are too large, or that the real one lacks, and can choose the wrong order.", "r²SCAN's large moments on V made several metals' volumes over 5% too large in our tests."], "caution": "Some of these results are doubtful; see the notes after them.", "structure": {"cell": {"a": 2.596, "c": 4.102}, "sites": [["V", "1a", 0, 0, 0], ["Zn", "1d", 0.5, 0.5, 0.5]], "relaxed_in": "r²SCAN", "starting_structure": "a calculated one, made by putting other elements into a structure from the Materials Project or the Crystallography Open Database and relaxing it with the learned potential PET-OMat"}, "values": {"sites": {"V": {"Vzz_1e21_V_per_m2": -0.86, "asymmetry": 0.0, "Vzz_axis": "along c", "isotope": "51V", "quadrupole_coupling_size_MHz": 1.08, "highest_NQR_line_MHz": 0.231}, "Zn": {"Vzz_1e21_V_per_m2": -6.11, "asymmetry": 0.0, "isotope": "67Zn", "quadrupole_coupling_size_MHz": 18.0, "highest_NQR_line_MHz": 5.41}}}, "ground_state": {"method": "r²SCAN", "program": "dft", "energy_above_hull_meV_per_atom": 0, "magnetic_order": "antiferromagnetic"}, "notes_on_the_results": {"notes": ["By Löwdin's projections, V's d orbitals hold 4.18 electrons, and dxy + dx²−y² − (dxz + dyz)/2 − dz² is −0.06, with z along the axis of Vzz. These counts move charge from anions to cations, so they compare only between sites with like neighbours, and to about 0.03 electron. A positive imbalance makes Vzz more positive, but uneven p orbitals, which aren't counted, often outweigh it.", "At Zn, a coarser mesh of k-points may change the gradient by up to a quarter, or by 0.04 × 10²¹ V/m² where it is small."]}, "run_times": {"this_property": ["r²SCAN single point with electric field gradients, 2 runs (4 atoms, spin-polarised): 35 s (7,776 k-points) and 49 s (18,000 k-points) on 16 vCPUs (Intel Xeon).", "r²SCAN single point (4 atoms, 3,888 k-points, spin-polarised): 47 s on 4 vCPUs (AMD EPYC).", "Together these used 26 vCPU-minutes."]}}